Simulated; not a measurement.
{"formula": "Mg3[BPO4(OH)3]2·6H2O", "space_group": "P-1", "property": "Seebeck coefficient against doping and temperature", "of": {"carriers": "holes"}, "method": {"name": "Boltzmann equation at a constant relaxation time, on r²SCAN's bands with spin–orbit coupling and without rVV10", "program": "The DFT code and BoltzTraP2 26.3.1", "known_error": "In our only tests with gaps over 1 eV in r²SCAN, on three oxides and TiCoSb, whose gaps reach 2.2 eV, it fell short of all 14 measured coefficients, typically by a third. Our checks add no k-points between the lines that a note describes, so a value can occasionally be off by several times what they show, above all where many bands cross near an edge, as in a supercell."}, "notes": ["Each mass is that of one parabolic band with as many holes and the same conductivity or Seebeck coefficient.", "The values without an axis are for grains of all orientations side by side. In so low a symmetry the axes are the conductivity's principal ones, which are found anew at each doping and temperature.", "While one sign of carrier conducts, the coefficient depends on how the relaxation time changes with energy, and not on its length. The second set of values has scattering in proportion to the density of states, which in doped crystals missed measurements by more, nearly always falling short, and sometimes had the wrong sign.", "Doping only moves the Fermi level in the static crystal's bands, which is crude at 10²¹ per cm³. Phonon drag and polarons are left out, and whether the crystal can be so doped or so heated isn't calculated.", "The remaining notes are on the crystal's structure and ground state.", "The gap in r²SCAN+rVV10 is typically 20 to 30% too narrow, by our tests."], "caution": "Some of these results are doubtful; see the notes after them.", "values": {"net_doping_per_cm3": [1e+18, 1e+19, 1e+20, 1e+21], "seebeck_coefficient_microvolt_per_K": {"300 K": [750, 551, 353, 158], "600 K": [804, 606, 408, 209], "900 K": [840, 642, 444, 246]}, "seebeck_coefficient_with_scattering_by_density_of_states_microvolt_per_K": {"300 K": [708, 510, 312, 119], "600 K": [784, 585, 387, 191], "900 K": [831, 632, 434, 238]}, "seebeck_coefficient_by_axis_microvolt_per_K": {"best conducting": {"300 K": [741, 543, 346, 162], "600 K": [804, 605, 407, 207], "900 K": [842, 644, 446, 249]}, "second": {"300 K": [762, 564, 366, 166], "600 K": [805, 606, 408, 207], "900 K": [826, 628, 429, 227]}, "third": {"300 K": [747, 549, 349, 144], "600 K": [805, 606, 408, 213], "900 K": [855, 657, 458, 263]}}, "conductivity_over_relaxation_time_1e18_per_ohm_m_s": {"300 K": [0.0018, 0.018, 0.17, 1.5], "600 K": [0.00096, 0.0096, 0.095, 0.86], "900 K": [0.00068, 0.0068, 0.068, 0.64]}, "conductivity_over_relaxation_time_by_axis_1e18_per_ohm_m_s": {"best conducting": {"300 K": [0.0022, 0.022, 0.21, 1.8], "600 K": [0.0012, 0.012, 0.12, 1.1], "900 K": [0.00083, 0.0083, 0.083, 0.77]}, "second": {"300 K": [0.0017, 0.017, 0.17, 1.5], "600 K": [0.00098, 0.0098, 0.097, 0.89], "900 K": [0.00068, 0.0068, 0.067, 0.62]}, "third": {"300 K": [0.0014, 0.014, 0.14, 1.1], "600 K": [0.00073, 0.0073, 0.072, 0.64], "900 K": [0.00054, 0.0054, 0.054, 0.51]}}, "fermi_level_below_the_valence_band_top_eV": {"300 K": [-0.18, -0.12, -0.06, 0.01], "600 K": [-0.41, -0.29, -0.17, -0.05], "900 K": [-0.65, -0.47, -0.29, -0.11]}, "conductivity_mass_in_electron_masses": {"300 K": [16, 16, 16, 19], "600 K": [29, 29, 30, 33], "900 K": [41, 41, 41, 44]}, "seebeck_mass_in_electron_masses": {"300 K": [7.3, 7.3, 7.2, 6.6], "600 K": [5.6, 5.6, 5.5, 5.2], "900 K": [4.9, 4.9, 4.9, 4.7]}, "highest_power_factor_over_relaxation_time_1e10_W_per_m_K2_s": {"300 K": 3.8, "600 K": 3.7, "900 K": 3.8}, "doping_at_that_power_factor_per_cm3": {"300 K": 7e+20, "600 K": 1e+21, "900 K": 1e+21}, "seebeck_coefficient_at_that_power_factor_microvolt_per_K": {"300 K": 190, "600 K": 209, "900 K": 246}, "gap_of_these_bands_eV": 5.96}, "structure": {"cell": {"a": 6.25, "b": 6.286, "c": 9.689, "alpha": 83.33, "beta": 83.95, "gamma": 73.34}, "sites": [["Mg", "1a", 0, 0, 0], ["Mg", "2i", 0.3196, 0.3357, 0.3336], ["H", "2i", 0.1368, 0.3416, 0.8465], ["H", "2i", 0.1468, 0.1548, 0.5682], ["H", "2i", 0.158, 0.3869, 0.5998], ["H", "2i", 0.2962, 0.6878, 0.1228], ["H", "2i", 0.3156, 0.6751, 0.4642], ["H", "2i", 0.3464, 0.1352, 0.8546], ["H", "2i", 0.3224, 0.3378, 0.0502], ["H", "2i", 0.4435, 0.6669, 0.8967], ["H", "2i", 0.5161, 0.9065, 0.3655], ["B", "2i", 0.236, 0.8739, 0.2873], ["P", "2i", 0.1367, 0.7551, 0.7218], ["O", "2i", 0.0114, 0.0132, 0.3391], ["O", "2i", 0.0131, 0.5788, 0.7115], ["O", "2i", 0.1716, 0.7678, 0.8741], ["O", "2i", 0.2146, 0.216, 0.9099], ["O", "2i", 0.2298, 0.8441, 0.1405], ["O", "2i", 0.2382, 0.26, 0.5448], ["O", "2i", 0.2806, 0.6612, 0.3692], ["O", "2i", 0.3551, 0.7116, 0.631], ["O", "2i", 0.4025, -0.0058, 0.3035], ["O", "2i", 0.3914, 0.3947, 0.1187]], "relaxed_in": "r²SCAN+rVV10", "starting_structure": "a measured one from the Crystallography Open Database"}, "ground_state": {"method": "r²SCAN+rVV10", "program": "dft", "energy_above_hull_meV_per_atom": 0, "magnetic_order": "none"}, "notes_on_the_results": {"notes": ["The holes are so heavy that they may hop rather than move in bands, which the calculation assumes.", "The bands have a gap of 5.96 eV, against a gap of 5.96 eV without spin–orbit coupling.", "Within 0.3 eV of their top, the valence bands have maxima at the zone-boundary point k = (0.5, 0.5, 0.5) (one valley), at the zone-boundary point k = (0.5, 0.5, 0.5) (one valley, 0.06 eV lower), at the zone-boundary point k = (0.5, 0.5, 0) (one valley, 0.19 eV lower) and at the zone-boundary point k = (0.5, 0.5, 0.5) (one valley, 0.20 eV lower). Here k is in the reciprocal axes of the conventional cell. Valleys with a barrier of under 15 meV between them count as one. Where two bands cross, the interpolation can make the crossing look like a valley.", "The sums count the calculated bands' states within 1.2 eV of the band edges, with BoltzTraP2's limit on the Fermi function's argument (fd._FD_XMAX) set to 60. For the second set, our script finds the mean squared velocity at each energy in bins of 0.005 meV, on up to eight randomly shifted k-meshes.", "BoltzTraP2 interpolated the bands from 590 k-points that symmetry leaves distinct, and misses further points near the edges by about 1 meV. The crystal's lattice planes lie up to 9.6 Å apart, so each k-point near a band edge was put on a line of 12 across the zone, at right angles to those planes. As a check, the sums were repeated with lines of half as many, and with a Fourier series that is smoother from one line to the next, each time with other random shifts. That changes the given tables of Seebeck coefficients and conductivities by 1% or less, with a coefficient's size taken as at least 86 μV/K and at most 500.", "The highest power factor is sought among the dopings of 10¹⁷ to 10²¹ per cm³ that give the coefficient the carriers' own sign, and leave the Fermi level within 0.5 eV of the gap. At 600 and 900 K it is still rising at one of those limits."]}, "run_times": {"this_property": ["r²SCAN single point, 2 runs (45 atoms): 8 s (32 k-points) and 20 s (108 k-points) on 16 vCPUs (AMD EPYC).", "r²SCAN single point with band energies, 3 runs (45 atoms, 32 k-points): from 10 s (bands at 15 k-points) to 25 s (bands at 134 k-points) on 16 vCPUs (AMD EPYC), summing to 48 s.", "r²SCAN+SOC single point with band energies, 3 runs (45 atoms, 32 k-points): from 72 s (bands at 32 k-points) to 1.8 min (bands at 111 k-points) on 16 vCPUs (Intel Xeon), summing to 4.5 min.", "r²SCAN+SOC single point with band energies, 2 runs (45 atoms, 32 k-points, bands at 219 k-points): 2.5 min each on 16 vCPUs (Intel Xeon).", "BoltzTraP2, band interpolation and Boltzmann transport, 3 runs (45 atoms, 14 bands): from 23 s to 33 s (both of those: 590 irreducible k-points) on 4 vCPUs (AMD EPYC), summing to 82 s.", "BoltzTraP2, band interpolation and search for valleys (45 atoms, 14 bands, 158 irreducible k-points): 4 s on 4 vCPUs (Intel Xeon).", "Together these used 3.0 vCPU-hours."]}}